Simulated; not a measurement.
{"series": "Competing phases: rutile TiO₂ with n times 1 Be for Ti and 2 interstitial H, in the lowest arrangement found, stress-free", "what_changes": "the share", "about": "These values are gathered from the members' own records, and the series may have further members that aren't given here. A pair of members is compared in the methods that have both. The methods disagree on it if two put it in opposite orders, each by more than any stated margin, and it's otherwise too close to tell if one is within that margin. Signs are counted likewise. A percentage is null where the mean size is within the margin. Agreement between methods doesn't show that they're right.", "quantities": [{"quantity": "the anatase phase's energy over the rutile one's, in meV per formula unit", "methods_and_checks": [{"for": ["n = 0"], "about": "DFT in VASP at 0 K, in small ordered cells, from structures that the learned potential PET-MAD proposed. Each functional has its own relaxations, but for HSE06, which is on the r²SCAN+rVV10 structures. Of the checks against measurements that bear on such cells, r²SCAN+rVV10 passed none and missed 1, as the members' records say. Every method here puts undoped anatase, brookite and α-PbO₂-type TiO₂ below rutile, though all three are measured to lie above it."}, {"for": ["n = 1 in 16 formula units, Ti₁₅BeH₂O₃₂", "n = 1 in 8 formula units, Ti₇BeH₂O₁₆"], "about": "DFT in VASP at 0 K, in small ordered cells, from structures that the learned potential PET-MAD proposed. Each functional has its own relaxations, but for HSE06, which is on the r²SCAN+rVV10 structures. Of the checks against measurements that bear on such cells, r²SCAN+rVV10 passed none and missed 1, as the members' records say. A doped cell is one arrangement in one shape of cell, either of which can decide the sign of a change. Every method here puts undoped anatase, brookite and α-PbO₂-type TiO₂ below rutile, though all three are measured to lie above it."}], "members": [{"member": "n = 0", "r²SCAN+rVV10": -4.3, "PBEsol": -62.8, "LDA": -34.6, "HSE06": -91.3}, {"member": "n = 1 in 16 formula units, Ti₁₅BeH₂O₃₂", "note": "The rutile cell is partly rebuilt, since its framework has 1 bond that the ideal phase lacks. ", "r²SCAN+rVV10": 28.5, "PBEsol": -20.9, "LDA": 2.2, "HSE06": -50.0}, {"member": "n = 1 in 8 formula units, Ti₇BeH₂O₁₆", "note": "The rutile cell is partly rebuilt, since its framework has 1 bond that the ideal phase lacks.", "r²SCAN+rVV10": 64.4, "PBEsol": 16.0, "LDA": 33.8, "HSE06": 5.0}], "agreement": {"margin": 1.5, "all methods": {"on_each_member's_sign": {"agree": 2, "disagree": 1}, "on_each_pair's_order": {"agree": 3, "disagree": 0}}, "PBEsol against r²SCAN+rVV10": {"on_each_member's_sign": {"agree": 2, "disagree": 1}, "on_each_pair's_order": {"agree": 3, "disagree": 0}, "mean_difference": -52.1, "mean_absolute_difference_as_percent_of_the_mean_size": 160.8, "mean_absolute_difference_in_changes_between_members_as_percent_of_their_mean_size": 14.7}, "LDA against r²SCAN+rVV10": {"on_each_member's_sign": {"agree": 3, "disagree": 0}, "on_each_pair's_order": {"agree": 3, "disagree": 0}, "mean_difference": -29.1, "mean_absolute_difference_as_percent_of_the_mean_size": 89.7, "mean_absolute_difference_in_changes_between_members_as_percent_of_their_mean_size": 6.3}, "HSE06 against r²SCAN+rVV10": {"on_each_member's_sign": {"agree": 2, "disagree": 1}, "on_each_pair's_order": {"agree": 3, "disagree": 0}, "mean_difference": -75.0, "mean_absolute_difference_as_percent_of_the_mean_size": 231.4, "mean_absolute_difference_in_changes_between_members_as_percent_of_their_mean_size": 40.2}}}]}